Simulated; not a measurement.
{"material": "amorphous B₀.₇Ca₀.₃O₁.₃₅ on GaN", "family": "amorphous insulators on GaN and silicon carbide", "design": {"channel": "GaN", "host": "B", "guest": "Ca", "share": 0.3, "nitrogen": 0}, "what": "one periodic stack of amorphous B₀.₇Ca₀.₃O₁.₃₅ and GaN(0001), with two interfaces", "formula": "Ca17Ga120B40H18N120O86", "method": "Quenched from the melt with the learned potential PET-MAD, and partly relaxed in r²SCAN with the channel's inner planes held. The barriers use this stack's line-up, HSE06 edges for the channel, and dielectric-dependent PBE0 edges for the vibrating glass. The channel is two mirrored halves, whose backs are capped with hydrogen and face each other across a gap.", "check_against_measurements": {"summary": "Barriers for holes were compared with 18 photoemission values from three groups, mostly of simple oxides on GaN. A change of insulator within one group's values was 0.63 eV off, against 1.03 eV for predicting no change, but among the metal oxides alone it was hardly better than predicting no change. Barriers for electrons failed the same check (1.6 eV off, no better than no change), and oxynitrides, the interface's own dipole and the other properties are unchecked.", "properties": {"barrier for holes": {"bar": "missed, with an error in a change of 0.63 eV, where 0.5 was allowed and predicting no change gives 1.03", "least_change_taken_as_resolved": "0.65 eV"}}, "failed": {"barrier for electrons": "an error in a change of 1.63 eV, against a bar of 0.50 and 1.60 for predicting no change"}}, "known_limit": "Against 12 measured cases on GaN and SiC, ten of this method's conduction edges were within about 0.8 eV, as often high as low. MgO's was about 3 eV too low, and that of an oxide of Al and Ti 1.5 eV too high. So a change in the barrier for electrons between insulators was no better than predicting none.", "caveats": ["By our own rule, a cell is partly crystallised if its cations' strongest Bragg peak is over half a perfect crystal's. Glassy ones have 0.15 to 0.4 of it, and some lie between.", "The hybrid's gaps of these glasses can miss those of real films by about 2 eV either way. Silica's is 9.9 eV against a measured 8.9 (Afanas'ev and Stesmans, 2000), and MgO's barriers on GaN are 2.3 eV for holes and 0.1 for electrons, against a measured 1.2 and 2.8 (Supardan and colleagues, 2019)."], "quench_ps": 13.8, "partly_crystallised": false, "strongest_bragg_peak_of_the_cations": 0.145, "barriers_ev": {"electrons": 3.33, "holes": 1.805}, "r2scan_gap_at_one_k_point_ev": 1.433, "largest_force_left_ev_angstrom": 0.093, "structure_from_learned_potential": {"lattice_angstrom": [[9.567, 5.524, 0.0], [-9.567, 5.524, 0.0], [0.0, 0.0, 53.79]], "sites_fractional": [["Ga", 0.9993, 0.4989, 0.5204], ["Ga", 0.1735, 0.8379, 0.5212], ["Ga", 0.998, 0.9967, 0.5215], ["Ga", 0.1724, 0.3296, 0.522], ["Ga", 0.335, 0.6617, 0.5196], ["Ga", 0.3339, 0.1619, 0.5217], ["Ga", 0.5004, 0.5044, 0.5219], ["Ga", 0.6674, 0.836, 0.5158], ["Ga", 0.5045, 0.9996, 0.5223], ["Ga", 0.6645, 0.3308, 0.5207], ["Ga", 0.836, 0.6649, 0.522], ["Ga", 0.8375, 0.1758, 0.5233], ["N", 0.1676, 0.6666, 0.5106], ["N", 0.3396, 0.9992, 0.5085], ["N", 0.1655, 0.1599, 0.5095], ["N", 0.3334, 0.4956, 0.5086], ["N", 0.4993, 0.8302, 0.5082], ["N", 0.4987, 0.3354, 0.5109], ["N", 0.6722, 0.6695, 0.5097], ["N", 0.834, 0.0061, 0.5101], ["N", 0.6699, 0.1685, 0.5096], ["N", 0.8327, 0.4988, 0.5085], ["N", 0.0011, 0.8304, 0.5101], ["N", 0.0076, 0.3356, 0.51], ["Ga", 0.1664, 0.6669, 0.4734], ["Ga", 0.3345, 0.0001, 0.4731], ["Ga", 0.1669, 0.1659, 0.4735], ["Ga", 0.3329, 0.4986, 0.4729], ["Ga", 0.4988, 0.8337, 0.4723], ["Ga", 0.4994, 0.3332, 0.4738], ["Ga", 0.6675, 0.6656, 0.4729], ["Ga", 0.8351, 0.0029, 0.473], ["Ga", 0.6671, 0.1666, 0.4736], ["Ga", 0.833, 0.4997, 0.4729], ["Ga", 0.0001, 0.8327, 0.4736], ["Ga", 0.0013, 0.3334, 0.4736], ["N", 0.0, 0.5, 0.4614], ["N", 0.1667, 0.8333, 0.4614], ["N", 0.0, 0.0, 0.4614], ["N", 0.1667, 0.3333, 0.4614], ["N", 0.3333, 0.6667, 0.4614], ["N", 0.3333, 0.1667, 0.4614], ["N", 0.5, 0.5, 0.4614], ["N", 0.6667, 0.8333, 0.4614], ["N", 0.5, 0.0, 0.4614], ["N", 0.6667, 0.3333, 0.4614], ["N", 0.8333, 0.6667, 0.4614], ["N", 0.8333, 0.1667, 0.4614], ["Ga", 0.0, 0.5, 0.425], ["Ga", 0.1667, 0.8333, 0.425], ["Ga", 0.0, 0.0, 0.425], ["Ga", 0.1667, 0.3333, 0.425], ["Ga", 0.3333, 0.6667, 0.425], ["Ga", 0.3333, 0.1667, 0.425], ["Ga", 0.5, 0.5, 0.425], ["Ga", 0.6667, 0.8333, 0.425], ["Ga", 0.5, 0.0, 0.425], ["Ga", 0.6667, 0.3333, 0.425], ["Ga", 0.8333, 0.6667, 0.425], ["Ga", 0.8333, 0.1667, 0.425], ["N", 0.1667, 0.6667, 0.4131], ["N", 0.3333, 1.0, 0.4131], ["N", 0.1667, 0.1667, 0.4131], ["N", 0.3333, 0.5, 0.4131], ["N", 0.5, 0.8333, 0.4131], ["N", 0.5, 0.3333, 0.4131], ["N", 0.6667, 0.6667, 0.4131], ["N", 0.8333, 1.0, 0.4131], ["N", 0.6667, 0.1667, 0.4131], ["N", 0.8333, 0.5, 0.4131], ["N", 0.0, 0.8333, 0.4131], ["N", 1.0, 0.3333, 0.4131], ["Ga", 0.1667, 0.6667, 0.3768], ["Ga", 0.3333, 1.0, 0.3768], ["Ga", 0.1667, 0.1667, 0.3768], ["Ga", 0.3333, 0.5, 0.3768], ["Ga", 0.5, 0.8333, 0.3768], ["Ga", 0.5, 0.3333, 0.3768], ["Ga", 0.6667, 0.6667, 0.3768], ["Ga", 0.8333, 1.0, 0.3768], ["Ga", 0.6667, 0.1667, 0.3768], ["Ga", 0.8333, 0.5, 0.3768], ["Ga", 0.0, 0.8333, 0.3768], ["Ga", 1.0, 0.3333, 0.3768], ["N", 0.0, 0.5, 0.3649], ["N", 0.1667, 0.8333, 0.3649], ["N", 0.0, 0.0, 0.3649], ["N", 0.1667, 0.3333, 0.3649], ["N", 0.3333, 0.6667, 0.3649], ["N", 0.3333, 0.1667, 0.3649], ["N", 0.5, 0.5, 0.3649], ["N", 0.6667, 0.8333, 0.3649], ["N", 0.5, 0.0, 0.3649], ["N", 0.6667, 0.3333, 0.3649], ["N", 0.8333, 0.6667, 0.3649], ["N", 0.8333, 0.1667, 0.3649], ["Ga", 0.0, 0.5, 0.3285], ["Ga", 0.1667, 0.8333, 0.3285], ["Ga", 0.0, 0.0, 0.3285], ["Ga", 0.1667, 0.3333, 0.3285], ["Ga", 0.3333, 0.6667, 0.3285], ["Ga", 0.3333, 0.1667, 0.3285], ["Ga", 0.5, 0.5, 0.3285], ["Ga", 0.6667, 0.8333, 0.3285], ["Ga", 0.5, 0.0, 0.3285], ["Ga", 0.6667, 0.3333, 0.3285], ["Ga", 0.8333, 0.6667, 0.3285], ["Ga", 0.8333, 0.1667, 0.3285], ["N", 0.1667, 0.6667, 0.3166], ["N", 0.3333, 1.0, 0.3166], ["N", 0.1667, 0.1667, 0.3166], ["N", 0.3333, 0.5, 0.3166], ["N", 0.5, 0.8333, 0.3166], ["N", 0.5, 0.3333, 0.3166], ["N", 0.6667, 0.6667, 0.3166], ["N", 0.8333, 1.0, 0.3166], ["N", 0.6667, 0.1667, 0.3166], ["N", 0.8333, 0.5, 0.3166], ["N", 0.0, 0.8333, 0.3166], ["N", 1.0, 0.3333, 0.3166], ["H", 0.3333, 1.0, 0.2976], ["H", 0.1667, 0.1667, 0.2976], ["H", 0.3333, 0.5, 0.2976], ["H", 0.5, 0.8333, 0.2976], ["H", 0.6667, 0.6667, 0.2976], ["H", 0.6667, 0.1667, 0.2976], ["H", 0.8333, 0.5, 0.2976], ["H", 0.0, 0.8333, 0.2976], ["H", 1.0, 0.3333, 0.2976], ["Ga", 0.0004, 0.5033, 0.9988], ["Ga", 0.1733, 0.8421, 0.001], ["Ga", 0.001, 0.0055, 0.0017], ["Ga", 0.168, 0.3359, 0.0001], ["Ga", 0.3336, 0.6642, 0.9997], ["Ga", 0.3336, 0.1642, 0.9992], ["Ga", 0.4989, 0.4971, 0.9989], ["Ga", 0.6744, 0.8381, 0.9971], ["Ga", 0.5036, 0.0031, 0.9994], ["Ga", 0.6706, 0.3365, 0.9997], ["Ga", 0.8348, 0.6674, 0.0064], ["Ga", 0.8316, 0.1663, 0.9996], ["N", 0.1677, 0.6699, 0.0108], ["N", 0.3379, 0.0028, 0.013], ["N", 0.1695, 0.1706, 0.0122], ["N", 0.3371, 0.5015, 0.0124], ["N", 0.5038, 0.8321, 0.01], ["N", 0.5009, 0.3321, 0.0108], ["N", 0.6662, 0.667, 0.011], ["N", 0.8319, 0.0005, 0.0124], ["N", 0.6675, 0.1697, 0.0122], ["N", 0.837, 0.5027, 0.0133], ["N", 0.0018, 0.8362, 0.0124], ["N", 0.9993, 0.3357, 0.011], ["Ga", 0.1667, 0.6667, 0.0478], ["Ga", 0.3349, 0.0012, 0.0485], ["Ga", 0.168, 0.168, 0.0482], ["Ga", 0.3339, 0.5002, 0.0482], ["Ga", 0.5009, 0.8335, 0.0472], ["Ga", 0.5, 0.3327, 0.0475], ["Ga", 0.6643, 0.6669, 0.0483], ["Ga", 0.8322, 0.9998, 0.0482], ["Ga", 0.6666, 0.1667, 0.048], ["Ga", 0.8338, 0.4985, 0.0492], ["Ga", 0.0018, 0.8352, 0.0491], ["Ga", 0.9996, 0.3331, 0.0477], ["N", 0.0, 0.5, 0.0602], ["N", 0.1667, 0.8333, 0.0602], ["N", 0.0, 0.0, 0.0602], ["N", 0.1667, 0.3333, 0.0602], ["N", 0.3333, 0.6667, 0.0602], ["N", 0.3333, 0.1667, 0.0602], ["N", 0.5, 0.5, 0.0602], ["N", 0.6667, 0.8333, 0.0602], ["N", 0.5, 0.0, 0.0602], ["N", 0.6667, 0.3333, 0.0602], ["N", 0.8333, 0.6667, 0.0602], ["N", 0.8333, 0.1667, 0.0602], ["Ga", 0.0, 0.5, 0.0966], ["Ga", 0.1667, 0.8333, 0.0966], ["Ga", 0.0, 0.0, 0.0966], ["Ga", 0.1667, 0.3333, 0.0966], ["Ga", 0.3333, 0.6667, 0.0966], ["Ga", 0.3333, 0.1667, 0.0966], ["Ga", 0.5, 0.5, 0.0966], ["Ga", 0.6667, 0.8333, 0.0966], ["Ga", 0.5, 0.0, 0.0966], ["Ga", 0.6667, 0.3333, 0.0966], ["Ga", 0.8333, 0.6667, 0.0966], ["Ga", 0.8333, 0.1667, 0.0966], ["N", 0.1667, 0.6667, 0.1085], ["N", 0.3333, 1.0, 0.1085], ["N", 0.1667, 0.1667, 0.1085], ["N", 0.3333, 0.5, 0.1085], ["N", 0.5, 0.8333, 0.1085], ["N", 0.5, 0.3333, 0.1085], ["N", 0.6667, 0.6667, 0.1085], ["N", 0.8333, 1.0, 0.1085], ["N", 0.6667, 0.1667, 0.1085], ["N", 0.8333, 0.5, 0.1085], ["N", 0.0, 0.8333, 0.1085], ["N", 1.0, 0.3333, 0.1085], ["Ga", 0.1667, 0.6667, 0.1449], ["Ga", 0.3333, 1.0, 0.1449], ["Ga", 0.1667, 0.1667, 0.1449], ["Ga", 0.3333, 0.5, 0.1449], ["Ga", 0.5, 0.8333, 0.1449], ["Ga", 0.5, 0.3333, 0.1449], ["Ga", 0.6667, 0.6667, 0.1449], ["Ga", 0.8333, 1.0, 0.1449], ["Ga", 0.6667, 0.1667, 0.1449], ["Ga", 0.8333, 0.5, 0.1449], ["Ga", 0.0, 0.8333, 0.1449], ["Ga", 1.0, 0.3333, 0.1449], ["N", 0.0, 0.5, 0.1568], ["N", 0.1667, 0.8333, 0.1568], ["N", 0.0, 0.0, 0.1568], ["N", 0.1667, 0.3333, 0.1568], ["N", 0.3333, 0.6667, 0.1568], ["N", 0.3333, 0.1667, 0.1568], ["N", 0.5, 0.5, 0.1568], ["N", 0.6667, 0.8333, 0.1568], ["N", 0.5, 0.0, 0.1568], ["N", 0.6667, 0.3333, 0.1568], ["N", 0.8333, 0.6667, 0.1568], ["N", 0.8333, 0.1667, 0.1568], ["Ga", 0.0, 0.5, 0.1931], ["Ga", 0.1667, 0.8333, 0.1931], ["Ga", 0.0, 0.0, 0.1931], ["Ga", 0.1667, 0.3333, 0.1931], ["Ga", 0.3333, 0.6667, 0.1931], ["Ga", 0.3333, 0.1667, 0.1931], ["Ga", 0.5, 0.5, 0.1931], ["Ga", 0.6667, 0.8333, 0.1931], ["Ga", 0.5, 0.0, 0.1931], ["Ga", 0.6667, 0.3333, 0.1931], ["Ga", 0.8333, 0.6667, 0.1931], ["Ga", 0.8333, 0.1667, 0.1931], ["N", 0.1667, 0.6667, 0.205], ["N", 0.3333, 1.0, 0.205], ["N", 0.1667, 0.1667, 0.205], ["N", 0.3333, 0.5, 0.205], ["N", 0.5, 0.8333, 0.205], ["N", 0.5, 0.3333, 0.205], ["N", 0.6667, 0.6667, 0.205], ["N", 0.8333, 1.0, 0.205], ["N", 0.6667, 0.1667, 0.205], ["N", 0.8333, 0.5, 0.205], ["N", 0.0, 0.8333, 0.205], ["N", 1.0, 0.3333, 0.205], ["H", 0.3333, 1.0, 0.224], ["H", 0.1667, 0.1667, 0.224], ["H", 0.3333, 0.5, 0.224], ["H", 0.5, 0.8333, 0.224], ["H", 0.6667, 0.6667, 0.224], ["H", 0.6667, 0.1667, 0.224], ["H", 0.8333, 0.5, 0.224], ["H", 0.0, 0.8333, 0.224], ["H", 1.0, 0.3333, 0.224], ["O", 0.595, 0.4161, 0.6141], ["B", 0.8168, 0.3829, 0.8054], ["O", 0.2169, 0.3029, 0.5542], ["O", 0.6431, 0.0694, 0.9324], ["B", 0.7376, 0.8094, 0.9412], ["O", 0.4158, 0.8651, 0.9296], ["B", 0.4683, 0.4836, 0.9417], ["O", 0.0559, 0.1526, 0.6331], ["O", 0.5477, 0.8104, 0.8696], ["B", 0.951, 0.3602, 0.568], ["Ca", 0.6422, 0.5974, 0.5915], ["B", 0.8649, 0.3266, 0.7754], ["O", 0.6896, 0.3261, 0.6663], ["O", 0.855, 0.9589, 0.7423], ["O", 0.0971, 0.4134, 0.5671], ["O", 0.4724, 0.0162, 0.6038], ["B", 0.4434, 0.5306, 0.8418], ["O", 0.3536, 0.5615, 0.8348], ["O", 0.5859, 0.7972, 0.6543], ["B", 0.6724, 0.8677, 0.6333], ["O", 0.0748, 0.7205, 0.9078], ["B", 0.6268, 0.4487, 0.7191], ["O", 0.1697, 0.8716, 0.967], ["Ca", 0.9479, 0.8175, 0.8921], ["O", 0.6894, 0.3578, 0.5557], ["B", 0.0671, 0.4947, 0.6535], ["B", 0.8112, 0.4833, 0.5568], ["B", 0.2015, 0.5378, 0.6803], ["O", 0.1372, 0.0052, 0.5818], ["B", 0.0701, 0.1786, 0.6078], ["O", 0.1375, 0.7353, 0.8269], ["O", 0.4818, 0.9965, 0.9665], ["Ca", 0.2981, 0.1858, 0.7305], ["B", 0.6784, 0.8524, 0.8703], ["O", 0.3665, 0.0191, 0.7289], ["B", 0.5109, 0.3888, 0.6334], ["O", 0.8074, 0.0052, 0.6418], ["O", 0.8748, 0.8811, 0.932], ["O", 0.1192, 0.988, 0.936], ["O", 0.9527, 0.8945, 0.6957], ["O", 0.4474, 0.8992, 0.6989], ["B", 0.4075, 0.9583, 0.7147], ["Ca", 0.353, 0.8299, 0.5774], ["O", 0.9451, 0.7197, 0.8507], ["O", 0.3651, 0.8048, 0.6254], ["O", 0.353, 0.657, 0.5534], ["O", 0.5325, 0.5012, 0.8496], ["O", 0.3916, 0.4457, 0.6929], ["B", 0.8252, 0.7783, 0.6384], ["O", 0.0595, 0.4813, 0.6268], ["O", 0.8774, 0.0689, 0.6946], ["Ca", 0.6616, 0.0001, 0.6767], ["B", 0.161, 0.3386, 0.573], ["B", 0.8441, 0.3981, 0.9566], ["O", 0.8173, 0.3105, 0.6324], ["Ca", 0.3584, 0.6005, 0.6289], ["Ca", 0.9936, 0.2007, 0.732], ["O", 0.861, 0.227, 0.5561], ["Ca", 0.3159, 0.8805, 0.6617], ["B", 0.7495, 0.8308, 0.7337], ["B", 0.9939, 0.9627, 0.9462], ["O", 0.8964, 0.4646, 0.784], ["B", 0.1634, 0.7306, 0.8899], ["O", 0.9487, 0.9599, 0.5541], ["B", 0.2044, 0.002, 0.9569], ["O", 0.1796, 0.6303, 0.6654], ["O", 0.726, 0.7768, 0.6217], ["O", 0.0918, 0.069, 0.752], ["O", 0.7164, 0.5472, 0.7053], ["B", 0.7549, 0.1662, 0.9463], ["O", 0.1334, 0.8658, 0.6812], ["O", 0.796, 0.4395, 0.8252], ["O", 0.1676, 0.3045, 0.5982], ["O", 0.7981, 0.6724, 0.6534], ["O", 0.7226, 0.3743, 0.9674], ["O", 0.9396, 0.4824, 0.555], ["O", 0.1343, 0.4165, 0.6655], ["Ca", 0.6578, 0.1592, 0.5821], ["O", 0.5232, 0.0869, 0.6601], ["O", 0.4429, 0.6263, 0.5909], ["O", 0.2973, 0.1266, 0.966], ["O", 0.8956, 0.3487, 0.5929], ["O", 0.8996, 0.2878, 0.7553], ["O", 0.9848, 0.006, 0.9686], ["O", 0.6125, 0.9205, 0.6155], ["B", 0.2757, 0.4917, 0.9571], ["O", 0.5077, 0.4854, 0.9652], ["B", 0.8117, 0.3666, 0.6548], ["O", 0.7349, 0.6457, 0.7892], ["O", 0.7861, 0.2517, 0.7969], ["O", 0.6473, 0.7172, 0.9229], ["B", 0.8608, 0.9439, 0.6992], ["O", 0.4683, 0.2658, 0.649], ["O", 0.9754, 0.0753, 0.5923], ["O", 0.7241, 0.8306, 0.7082], ["O", 0.1845, 0.1001, 0.6912], ["O", 0.805, 0.8897, 0.8712], ["O", 0.3547, 0.5015, 0.9356], ["O", 0.7922, 0.1245, 0.9672], ["B", 0.2947, 0.4454, 0.7085], ["Ca", 0.2604, 0.2776, 0.6641], ["B", 0.6523, 0.5971, 0.913], ["O", 0.9245, 0.8367, 0.7692], ["O", 0.5425, 0.4745, 0.9216], ["B", 0.9316, 0.3841, 0.6169], ["O", 0.8133, 0.6084, 0.5559], ["O", 0.2958, 0.6184, 0.9658], ["O", 0.535, 0.3479, 0.7308], ["O", 0.9359, 0.4683, 0.6649], ["B", 0.2234, 0.9998, 0.5637], ["O", 0.5339, 0.9847, 0.5543], ["Ca", 0.9265, 0.6633, 0.6842], ["B", 0.081, 0.754, 0.8477], ["O", 0.1909, 0.3659, 0.9667], ["O", 0.6884, 0.8143, 0.9635], ["O", 0.2597, 0.5542, 0.7024], ["Ca", 0.4423, 0.7131, 0.909], ["Ca", 0.3192, 0.731, 0.8489], ["Ca", 0.593, 0.6188, 0.6763], ["O", 0.6971, 0.7192, 0.7488], ["B", 0.4318, 0.6119, 0.5661], ["B", 0.4866, 0.9202, 0.6169], ["B", 0.0203, 0.0117, 0.5755], ["B", 0.0992, 0.9617, 0.6891], ["Ca", 0.9313, 0.6639, 0.8044], ["O", 0.9533, 0.9058, 0.639], ["O", 0.4469, 0.4633, 0.641], ["O", 0.2219, 0.3491, 0.7254], ["Ca", 0.7367, 0.5197, 0.8579], ["O", 0.9749, 0.509, 0.9643], ["O", 0.33, 0.1187, 0.5545], ["O", 0.7465, 0.6103, 0.8965], ["Ca", 0.1805, 0.7118, 0.9423], ["O", 0.1753, 0.8133, 0.8683], ["O", 0.8354, 0.3054, 0.9386], ["O", 0.1939, 0.8671, 0.5556], ["B", 0.7776, 0.7287, 0.7704], ["B", 0.968, 0.9581, 0.7557], ["B", 0.9348, 0.0193, 0.6383], ["O", 0.5117, 0.5633, 0.5543], ["B", 0.5131, 0.9748, 0.9431], ["B", 0.5565, 0.2193, 0.6576], ["O", 0.2456, 0.6713, 0.8895]]}, "structure_after_r2scan": {"lattice_angstrom": [[9.567, 5.524, 0.0], [-9.567, 5.524, 0.0], [0.0, 0.0, 53.79]], "sites_fractional": [["Ga", 0.9964, 0.4998, 0.5209], ["Ga", 0.1708, 0.8385, 0.5212], ["Ga", 0.9958, 0.9975, 0.5212], ["Ga", 0.1667, 0.3276, 0.5233], ["Ga", 0.3347, 0.6622, 0.5211], ["Ga", 0.3305, 0.1614, 0.5217], ["Ga", 0.4984, 0.5032, 0.5219], ["Ga", 0.6677, 0.8377, 0.5165], ["Ga", 0.5006, 0.0021, 0.523], ["Ga", 0.6627, 0.3326, 0.521], ["Ga", 0.8351, 0.6687, 0.522], ["Ga", 0.8339, 0.1771, 0.5244], ["N", 0.1672, 0.6672, 0.5112], ["N", 0.3361, 1.0, 0.5085], ["N", 0.1636, 0.162, 0.5096], ["N", 0.3297, 0.4946, 0.5094], ["N", 0.4984, 0.8321, 0.5093], ["N", 0.496, 0.3343, 0.5107], ["N", 0.669, 0.6697, 0.5099], ["N", 0.8324, 0.0085, 0.5101], ["N", 0.6672, 0.1693, 0.51], ["N", 0.831, 0.5006, 0.5086], ["N", 0.0001, 0.8319, 0.5096], ["N", 0.0042, 0.3364, 0.5106], ["Ga", 0.1665, 0.6669, 0.4738], ["Ga", 0.3342, 0.0003, 0.4731], ["Ga", 0.1667, 0.1665, 0.4736], ["Ga", 0.332, 0.4983, 0.4735], ["Ga", 0.4985, 0.8339, 0.4729], ["Ga", 0.4991, 0.3329, 0.4738], ["Ga", 0.6673, 0.6658, 0.473], ["Ga", 0.8347, 0.0034, 0.4732], ["Ga", 0.6669, 0.1668, 0.4739], ["Ga", 0.8329, 0.4999, 0.473], ["Ga", 0.0001, 0.8329, 0.4734], ["Ga", 0.0009, 0.3334, 0.474], ["N", 0.0, 0.5, 0.4614], ["N", 0.1667, 0.8333, 0.4614], ["N", 0.0, 0.0, 0.4614], ["N", 0.1667, 0.3333, 0.4614], ["N", 0.3333, 0.6667, 0.4614], ["N", 0.3333, 0.1667, 0.4614], ["N", 0.5, 0.5, 0.4614], ["N", 0.6667, 0.8333, 0.4614], ["N", 0.5, 0.0, 0.4614], ["N", 0.6667, 0.3333, 0.4614], ["N", 0.8333, 0.6667, 0.4614], ["N", 0.8333, 0.1667, 0.4614], ["Ga", 0.0, 0.5, 0.425], ["Ga", 0.1667, 0.8333, 0.425], ["Ga", 0.0, 0.0, 0.425], ["Ga", 0.1667, 0.3333, 0.425], ["Ga", 0.3333, 0.6667, 0.425], ["Ga", 0.3333, 0.1667, 0.425], ["Ga", 0.5, 0.5, 0.425], ["Ga", 0.6667, 0.8333, 0.425], ["Ga", 0.5, 0.0, 0.425], ["Ga", 0.6667, 0.3333, 0.425], ["Ga", 0.8333, 0.6667, 0.425], ["Ga", 0.8333, 0.1667, 0.425], ["N", 0.1667, 0.6667, 0.4131], ["N", 0.3333, 1.0, 0.4131], ["N", 0.1667, 0.1667, 0.4131], ["N", 0.3333, 0.5, 0.4131], ["N", 0.5, 0.8333, 0.4131], ["N", 0.5, 0.3333, 0.4131], ["N", 0.6667, 0.6667, 0.4131], ["N", 0.8333, 1.0, 0.4131], ["N", 0.6667, 0.1667, 0.4131], ["N", 0.8333, 0.5, 0.4131], ["N", 0.0, 0.8333, 0.4131], ["N", 1.0, 0.3333, 0.4131], ["Ga", 0.1667, 0.6667, 0.3768], ["Ga", 0.3333, 1.0, 0.3768], ["Ga", 0.1667, 0.1667, 0.3768], ["Ga", 0.3333, 0.5, 0.3768], ["Ga", 0.5, 0.8333, 0.3768], ["Ga", 0.5, 0.3333, 0.3768], ["Ga", 0.6667, 0.6667, 0.3768], ["Ga", 0.8333, 1.0, 0.3768], ["Ga", 0.6667, 0.1667, 0.3768], ["Ga", 0.8333, 0.5, 0.3768], ["Ga", 0.0, 0.8333, 0.3768], ["Ga", 1.0, 0.3333, 0.3768], ["N", 0.0, 0.5, 0.3649], ["N", 0.1667, 0.8333, 0.3649], ["N", 0.0, 0.0, 0.3649], ["N", 0.1667, 0.3333, 0.3649], ["N", 0.3333, 0.6667, 0.3649], ["N", 0.3333, 0.1667, 0.3649], ["N", 0.5, 0.5, 0.3649], ["N", 0.6667, 0.8333, 0.3649], ["N", 0.5, 0.0, 0.3649], ["N", 0.6667, 0.3333, 0.3649], ["N", 0.8333, 0.6667, 0.3649], ["N", 0.8333, 0.1667, 0.3649], ["Ga", 0.0, 0.5, 0.3285], ["Ga", 0.1667, 0.8333, 0.3285], ["Ga", 0.0, 0.0, 0.3285], ["Ga", 0.1667, 0.3333, 0.3285], ["Ga", 0.3333, 0.6667, 0.3285], ["Ga", 0.3333, 0.1667, 0.3285], ["Ga", 0.5, 0.5, 0.3285], ["Ga", 0.6667, 0.8333, 0.3285], ["Ga", 0.5, 0.0, 0.3285], ["Ga", 0.6667, 0.3333, 0.3285], ["Ga", 0.8333, 0.6667, 0.3285], ["Ga", 0.8333, 0.1667, 0.3285], ["N", 0.1667, 0.6667, 0.3166], ["N", 0.3333, 1.0, 0.3166], ["N", 0.1667, 0.1667, 0.3166], ["N", 0.3333, 0.5, 0.3166], ["N", 0.5, 0.8333, 0.3166], ["N", 0.5, 0.3333, 0.3166], ["N", 0.6667, 0.6667, 0.3166], ["N", 0.8333, 1.0, 0.3166], ["N", 0.6667, 0.1667, 0.3166], ["N", 0.8333, 0.5, 0.3166], ["N", 0.0, 0.8333, 0.3166], ["N", 1.0, 0.3333, 0.3166], ["H", 0.3333, 1.0, 0.2976], ["H", 0.1667, 0.1667, 0.2976], ["H", 0.3333, 0.5, 0.2976], ["H", 0.5, 0.8333, 0.2976], ["H", 0.6667, 0.6667, 0.2976], ["H", 0.6667, 0.1667, 0.2976], ["H", 0.8333, 0.5, 0.2976], ["H", 0.0, 0.8333, 0.2976], ["H", 1.0, 0.3333, 0.2976], ["Ga", 0.9989, 0.5011, 0.9988], ["Ga", 0.1729, 0.8404, 0.0011], ["Ga", 0.0002, 0.0037, 0.0015], ["Ga", 0.1678, 0.3343, 0.9999], ["Ga", 0.3333, 0.663, 0.9994], ["Ga", 0.3322, 0.1621, 0.9992], ["Ga", 0.4996, 0.4962, 0.9985], ["Ga", 0.674, 0.8371, 0.9964], ["Ga", 0.5029, 0.0011, 0.9995], ["Ga", 0.6693, 0.3343, 0.9999], ["Ga", 0.8346, 0.6671, 0.0061], ["Ga", 0.8294, 0.1628, 1.0], ["N", 0.1669, 0.6678, 0.0108], ["N", 0.3374, 0.0014, 0.0131], ["N", 0.1685, 0.169, 0.0121], ["N", 0.3372, 0.5002, 0.0122], ["N", 0.5037, 0.8304, 0.0101], ["N", 0.4998, 0.3306, 0.0108], ["N", 0.6659, 0.6664, 0.0109], ["N", 0.8311, 0.9979, 0.0125], ["N", 0.6659, 0.1676, 0.0125], ["N", 0.8361, 0.5019, 0.0131], ["N", 0.0019, 0.8353, 0.0126], ["N", 0.9985, 0.3336, 0.0109], ["Ga", 0.1667, 0.6666, 0.0476], ["Ga", 0.3349, 0.0011, 0.0485], ["Ga", 0.1677, 0.1678, 0.0481], ["Ga", 0.334, 0.5001, 0.048], ["Ga", 0.501, 0.8331, 0.047], ["Ga", 0.4996, 0.3325, 0.0474], ["Ga", 0.6642, 0.667, 0.048], ["Ga", 0.8318, 0.9993, 0.0481], ["Ga", 0.6661, 0.1663, 0.0481], ["Ga", 0.8337, 0.4986, 0.049], ["Ga", 0.0017, 0.835, 0.049], ["Ga", 0.9995, 0.3329, 0.0475], ["N", 0.0, 0.5, 0.0602], ["N", 0.1667, 0.8333, 0.0602], ["N", 0.0, 0.0, 0.0602], ["N", 0.1667, 0.3333, 0.0602], ["N", 0.3333, 0.6667, 0.0602], ["N", 0.3333, 0.1667, 0.0602], ["N", 0.5, 0.5, 0.0602], ["N", 0.6667, 0.8333, 0.0602], ["N", 0.5, 0.0, 0.0602], ["N", 0.6667, 0.3333, 0.0602], ["N", 0.8333, 0.6667, 0.0602], ["N", 0.8333, 0.1667, 0.0602], ["Ga", 0.0, 0.5, 0.0966], ["Ga", 0.1667, 0.8333, 0.0966], ["Ga", 0.0, 0.0, 0.0966], ["Ga", 0.1667, 0.3333, 0.0966], ["Ga", 0.3333, 0.6667, 0.0966], ["Ga", 0.3333, 0.1667, 0.0966], ["Ga", 0.5, 0.5, 0.0966], ["Ga", 0.6667, 0.8333, 0.0966], ["Ga", 0.5, 0.0, 0.0966], ["Ga", 0.6667, 0.3333, 0.0966], ["Ga", 0.8333, 0.6667, 0.0966], ["Ga", 0.8333, 0.1667, 0.0966], ["N", 0.1667, 0.6667, 0.1085], ["N", 0.3333, 1.0, 0.1085], ["N", 0.1667, 0.1667, 0.1085], ["N", 0.3333, 0.5, 0.1085], ["N", 0.5, 0.8333, 0.1085], ["N", 0.5, 0.3333, 0.1085], ["N", 0.6667, 0.6667, 0.1085], ["N", 0.8333, 1.0, 0.1085], ["N", 0.6667, 0.1667, 0.1085], ["N", 0.8333, 0.5, 0.1085], ["N", 0.0, 0.8333, 0.1085], ["N", 1.0, 0.3333, 0.1085], ["Ga", 0.1667, 0.6667, 0.1449], ["Ga", 0.3333, 1.0, 0.1449], ["Ga", 0.1667, 0.1667, 0.1449], ["Ga", 0.3333, 0.5, 0.1449], ["Ga", 0.5, 0.8333, 0.1449], ["Ga", 0.5, 0.3333, 0.1449], ["Ga", 0.6667, 0.6667, 0.1449], ["Ga", 0.8333, 1.0, 0.1449], ["Ga", 0.6667, 0.1667, 0.1449], ["Ga", 0.8333, 0.5, 0.1449], ["Ga", 0.0, 0.8333, 0.1449], ["Ga", 1.0, 0.3333, 0.1449], ["N", 0.0, 0.5, 0.1568], ["N", 0.1667, 0.8333, 0.1568], ["N", 0.0, 0.0, 0.1568], ["N", 0.1667, 0.3333, 0.1568], ["N", 0.3333, 0.6667, 0.1568], ["N", 0.3333, 0.1667, 0.1568], ["N", 0.5, 0.5, 0.1568], ["N", 0.6667, 0.8333, 0.1568], ["N", 0.5, 0.0, 0.1568], ["N", 0.6667, 0.3333, 0.1568], ["N", 0.8333, 0.6667, 0.1568], ["N", 0.8333, 0.1667, 0.1568], ["Ga", 0.0, 0.5, 0.1931], ["Ga", 0.1667, 0.8333, 0.1931], ["Ga", 0.0, 0.0, 0.1931], ["Ga", 0.1667, 0.3333, 0.1931], ["Ga", 0.3333, 0.6667, 0.1931], ["Ga", 0.3333, 0.1667, 0.1931], ["Ga", 0.5, 0.5, 0.1931], ["Ga", 0.6667, 0.8333, 0.1931], ["Ga", 0.5, 0.0, 0.1931], ["Ga", 0.6667, 0.3333, 0.1931], ["Ga", 0.8333, 0.6667, 0.1931], ["Ga", 0.8333, 0.1667, 0.1931], ["N", 0.1667, 0.6667, 0.205], ["N", 0.3333, 1.0, 0.205], ["N", 0.1667, 0.1667, 0.205], ["N", 0.3333, 0.5, 0.205], ["N", 0.5, 0.8333, 0.205], ["N", 0.5, 0.3333, 0.205], ["N", 0.6667, 0.6667, 0.205], ["N", 0.8333, 1.0, 0.205], ["N", 0.6667, 0.1667, 0.205], ["N", 0.8333, 0.5, 0.205], ["N", 0.0, 0.8333, 0.205], ["N", 1.0, 0.3333, 0.205], ["H", 0.3333, 1.0, 0.224], ["H", 0.1667, 0.1667, 0.224], ["H", 0.3333, 0.5, 0.224], ["H", 0.5, 0.8333, 0.224], ["H", 0.6667, 0.6667, 0.224], ["H", 0.6667, 0.1667, 0.224], ["H", 0.8333, 0.5, 0.224], ["H", 0.0, 0.8333, 0.224], ["H", 1.0, 0.3333, 0.224], ["O", 0.5455, 0.313, 0.609], ["B", 0.8329, 0.3968, 0.8028], ["O", 0.1798, 0.2844, 0.5562], ["O", 0.63, 0.061, 0.9333], ["B", 0.7289, 0.8, 0.9404], ["O", 0.4034, 0.8563, 0.9297], ["B", 0.4745, 0.4844, 0.9414], ["O", 0.0086, 0.1006, 0.6343], ["O", 0.5581, 0.8329, 0.8723], ["B", 0.9311, 0.3582, 0.5695], ["Ca", 0.5822, 0.5199, 0.5946], ["B", 0.8746, 0.3369, 0.7725], ["O", 0.6508, 0.279, 0.6663], ["O", 0.8542, 0.9408, 0.7497], ["O", 0.0757, 0.4061, 0.572], ["O", 0.4942, 0.9764, 0.6067], ["B", 0.4326, 0.57, 0.836], ["O", 0.3639, 0.6282, 0.83], ["O", 0.5544, 0.7242, 0.6593], ["B", 0.6399, 0.7904, 0.6377], ["O", 0.0633, 0.7095, 0.9081], ["B", 0.6098, 0.3985, 0.718], ["O", 0.163, 0.8647, 0.9673], ["Ca", 0.9413, 0.8116, 0.891], ["O", 0.681, 0.3696, 0.5558], ["B", 0.0325, 0.4529, 0.6553], ["B", 0.8081, 0.4914, 0.5566], ["B", 0.1791, 0.5018, 0.6803], ["O", 0.1205, 0.997, 0.5819], ["B", 0.0218, 0.1327, 0.609], ["O", 0.169, 0.7841, 0.8286], ["O", 0.4654, 0.9797, 0.9672], ["Ca", 0.281, 0.1472, 0.7312], ["B", 0.6887, 0.874, 0.8725], ["O", 0.3183, 0.9587, 0.7313], ["B", 0.4717, 0.3044, 0.6294], ["O", 0.766, 0.9335, 0.6448], ["O", 0.8684, 0.8659, 0.9323], ["O", 0.1129, 0.9814, 0.9364], ["O", 0.9273, 0.8499, 0.7003], ["O", 0.4063, 0.8456, 0.7013], ["B", 0.3625, 0.9009, 0.717], ["Ca", 0.3417, 0.8259, 0.5782], ["O", 0.956, 0.7401, 0.8486], ["O", 0.3371, 0.7661, 0.6268], ["O", 0.3542, 0.6552, 0.5551], ["O", 0.5021, 0.5147, 0.843], ["O", 0.3688, 0.3962, 0.6888], ["B", 0.8154, 0.7199, 0.6407], ["O", 0.0216, 0.4584, 0.6289], ["O", 0.8416, 0.0159, 0.6995], ["Ca", 0.6251, 0.9311, 0.6813], ["B", 0.125, 0.3165, 0.5758], ["B", 0.8415, 0.3863, 0.9569], ["O", 0.7827, 0.2784, 0.6322], ["Ca", 0.3491, 0.5689, 0.6307], ["Ca", 0.9845, 0.1743, 0.734], ["O", 0.8442, 0.2256, 0.5573], ["Ca", 0.2855, 0.8373, 0.663], ["B", 0.7455, 0.8075, 0.7436], ["B", 0.9862, 0.9518, 0.9464], ["O", 0.9211, 0.4774, 0.7815], ["B", 0.1581, 0.7365, 0.8903], ["O", 0.9357, 0.9469, 0.5529], ["B", 0.1984, 0.9955, 0.9571], ["O", 0.1317, 0.5877, 0.6698], ["O", 0.6955, 0.6978, 0.6276], ["O", 0.0936, 0.0541, 0.7566], ["O", 0.6994, 0.4998, 0.7049], ["B", 0.7437, 0.1525, 0.9472], ["O", 0.1112, 0.8332, 0.6833], ["O", 0.8192, 0.455, 0.8229], ["O", 0.1154, 0.2621, 0.6002], ["O", 0.8108, 0.6179, 0.6543], ["O", 0.7192, 0.3606, 0.9676], ["O", 0.9317, 0.4817, 0.555], ["O", 0.1235, 0.3901, 0.6632], ["Ca", 0.6204, 0.172, 0.5852], ["O", 0.5019, 0.0333, 0.6629], ["O", 0.3929, 0.5567, 0.5915], ["O", 0.2908, 0.1201, 0.9663], ["O", 0.8638, 0.3532, 0.5932], ["O", 0.9045, 0.294, 0.7521], ["O", 0.973, 0.9947, 0.9687], ["O", 0.5676, 0.8144, 0.6182], ["B", 0.2772, 0.488, 0.957], ["O", 0.512, 0.4816, 0.965], ["B", 0.7768, 0.3179, 0.6561], ["O", 0.7564, 0.6566, 0.8024], ["O", 0.7883, 0.2636, 0.7933], ["O", 0.6408, 0.7177, 0.9211], ["B", 0.8336, 0.8958, 0.7057], ["O", 0.4285, 0.1923, 0.6472], ["O", 0.9333, 0.0277, 0.5933], ["O", 0.711, 0.7905, 0.7187], ["O", 0.1498, 0.0629, 0.6926], ["O", 0.815, 0.9103, 0.873], ["O", 0.3598, 0.5024, 0.9359], ["O", 0.7723, 0.1061, 0.9686], ["B", 0.281, 0.4041, 0.7058], ["Ca", 0.2247, 0.2232, 0.6625], ["B", 0.6439, 0.5981, 0.9093], ["O", 0.9341, 0.8302, 0.7772], ["O", 0.5489, 0.4773, 0.9212], ["B", 0.8971, 0.3671, 0.6177], ["O", 0.818, 0.6186, 0.5557], ["O", 0.2897, 0.6117, 0.9659], ["O", 0.5178, 0.297, 0.7297], ["O", 0.8999, 0.4002, 0.6685], ["B", 0.209, 0.9978, 0.5636], ["O", 0.508, 0.9962, 0.5558], ["Ca", 0.9254, 0.6195, 0.6885], ["B", 0.0948, 0.786, 0.8486], ["O", 0.1947, 0.361, 0.9665], ["O", 0.678, 0.8034, 0.9627], ["O", 0.249, 0.5153, 0.7009], ["Ca", 0.4343, 0.7093, 0.9083], ["Ca", 0.3477, 0.7921, 0.8508], ["Ca", 0.5783, 0.5344, 0.6709], ["O", 0.6978, 0.7074, 0.7613], ["B", 0.4098, 0.5823, 0.5671], ["B", 0.4718, 0.8616, 0.619], ["B", 0.9963, 0.9885, 0.5753], ["B", 0.0698, 0.9228, 0.6914], ["Ca", 0.9784, 0.6776, 0.8049], ["O", 0.9297, 0.8571, 0.6397], ["O", 0.4309, 0.4007, 0.6354], ["O", 0.2129, 0.3132, 0.7238], ["Ca", 0.7259, 0.5666, 0.8447], ["O", 0.9712, 0.5002, 0.9644], ["O", 0.3122, 0.1204, 0.5548], ["O", 0.7233, 0.6144, 0.8899], ["Ca", 0.1699, 0.7028, 0.9423], ["O", 0.1703, 0.8355, 0.8713], ["O", 0.8343, 0.2905, 0.9398], ["O", 0.1855, 0.8674, 0.5556], ["B", 0.7869, 0.7272, 0.7817], ["B", 0.9714, 0.9454, 0.7621], ["B", 0.8973, 0.9617, 0.6396], ["O", 0.497, 0.5428, 0.5551], ["B", 0.4997, 0.9639, 0.9435], ["B", 0.525, 0.1604, 0.6581], ["O", 0.247, 0.6859, 0.8879]]}, "definitions": "The barrier for holes is the channel's valence edge less the insulator's, and that for electrons is the insulator's conduction edge less the channel's. By our own rule, the glass's valence edge passes over one filled level for every 20 anions, which in oxides usually puts it 0.2 to 0.7 eV under the highest, and with nitrogen can put it further. Its conduction edge passes over up to as many empty levels that are spread over fewer than ten atoms.", "run_times": ["r²SCAN and HSE06 on the channel's crystal (4 atoms): 11 s on 16 vCPUs (Intel Xeon).", "melt, quench and vibrations of the glass with PET-MAD, 6 runs (127 atoms): 3,410 to 4,682 s each on 4 vCPUs (AMD EPYC).", "r²SCAN relaxation of the glass in the DFT code, 6 runs (127 atoms): 253 to 1,077 s each on 16 vCPUs (AMD EPYC, Intel Xeon).", "levels of the glass in the DFT code, once with HSE06 and twice with dielectric-dependent PBE0, 6 runs (127 atoms): 277 to 637 s each on 16 vCPUs (AMD EPYC, Intel Xeon).", "melt and quench of the insulator on the channel with PET-MAD, 10 runs (311 atoms): 956 to 3,292 s each on 16 vCPUs (AMD EPYC, Intel Xeon).", "r²SCAN relaxation of the stack in the DFT code, 10 runs (401 atoms): 526 to 1,733 s each on 16 vCPUs (AMD EPYC, Intel Xeon)."]}